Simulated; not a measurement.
{"step": "AlH(acac)* → Al(acac)* + H*", "abbreviations": {"acac": "acetylacetonate, C5H7O2"}, "face": "Ni(111)", "about": "Part of a network of reactions for the thermal atomic layer deposition of Ni on itself. The slab was cut from the crystal at rev-vdW-DF2's lattice (a = 3.497 Å), and is 6.1 Å thick, with its lowest 50% of atoms held. It's a magnet in rev-vdW-DF2, with up to 0.7 μB on an atom, and the learned potentials that proposed its structures take no spin. In rev-vdW-DF2's tests of this slab with Cl, CO and an adatom, a finer k-mesh than the energies' moved an energy of adsorption by up to 0.01 eV (0.8%), a wider cell (where the site was the same) by 0.007 eV (0.4%), and more held layers by 0.01 eV (0.6%), where the percentages are of those energies' mean size. r²SCAN+rVV10 makes the clean slab a stronger magnet than rev-vdW-DF2 does (0.81 μB an atom against 0.65), and can stand apart on it: counted from CH₄ and H₂, it puts a C atom 0.48 eV higher, against at most 0.13 on the pure metals without spin.", "method": "Plane-wave PAW DFT in our DFT code. rev-vdW-DF2 made the structures and vibrations, from starts that learned potentials proposed, and r²SCAN+rVV10, optB88-vdW and RPBE are single points on those structures. optB88-vdW is close kin to rev-vdW-DF2, so their agreement shows little, and RPBE has no dispersion, so it binds large fragments too weakly. A star marks what is adsorbed. Each fragment is alone in its cell on a clean face, where a film that grows is crowded and rough. Energies are electronic, with no zero-point energy unless they say so. The slab is Ni64, with its lowest 32 atoms held, in a cell of 0.85 nm² by 25 Å, with a dipole correction. Its k-mesh is 2×2 shifted for structures and 3×3 shifted for energies, which are extrapolated from a Gaussian smearing of 0.2 eV. Each energy had a search for lower electronic states. rev-vdW-DF2's also tested for a magnet, and the other methods have spin only where it found one. Wavenumbers are with the slab held still, so by the reduced mass the stretch of a bond to one of its atoms is too low, by up to about half where that atom is much the lighter. Reactants and products are each at their lowest found, and apart, from runs that aren't among those timed here. Atoms count as bonded within 1.22 times the sum of their covalent radii plus 0.1 Å, and hollows of different stacking aren't told apart.", "search": "The learned potential PET-MAD began 18 scans and 40 guesses with the bonds half made, and refined the lowest, which it also tried at 24 other places. Another learned potential climbed from 32 copies of the lowest tops. DFT tried 4 of the lowest paths, and a lower one may exist. Moves between sites and conformers are taken to be faster than the step. One calculator jumped between all these structures, which is the likely cause of any warning on its trajectory's energy.", "known_errors": ["Against 15 barriers of small molecules on Ru, Rh, Ir and NiAl, derived from measurements (three are those of functionals that match molecular beams, one of them RPBE), the mean absolute error was 0.41 eV (46% of the mean size) in rev-vdW-DF2, 0.50 (55%) in r²SCAN+rVV10, 0.35 (39%) in optB88-vdW and 0.16 (18%) in RPBE. On average rev-vdW-DF2 put the 7 from the gas 0.56 eV (77%) too low, the 5 splittings on the surface 0.29 eV (31%) too low and the 3 recombinations 0.28 eV (22%) too high. In rev-vdW-DF2, 29 differences between them of over 0.2 eV (0.87 on average) were 58% off, and 86% had the right sign. So rev-vdW-DF2 missed our pass mark (0.2 eV and 25%, with differences under 50% off and 85% right in sign). RPBE met it. Trends between faces are barely tested. No measured case had a halogen, a precursor or a large ligand, or was on Mo or a silicide.", "In all 26 whole reactions that were checked against tabulated enthalpies (of metal halides, carbonyls and RuO₄), all four methods put the way from the gaseous precursor to the film too far uphill, by a mean 1.6 to 1.9 eV a molecule (47% to 57% of the mean size). Their spread doesn't show this error, and how it's shared among the steps is unknown.", "A random 162 steps were searched again on PET-MAD alone, about three times as hard and from another seed. In rev-vdW-DF2 its top was over 0.1 eV lower (about 14% of a typical barrier) in 24, and that much higher in 11. Only 10 of the lower ones were converged saddles that lead to the products, and those were at most 0.5 eV lower.", "As a test of the program alone, VASP made r²SCAN+rVV10 single points on the same structures for 1099 steps of smaller fragments without spin. Its barriers differed from our DFT code's by a mean 0.004 eV (0.6% of their mean size), and by at most 0.03."], "outcome": "The top is a saddle that was converged on DFT's forces, with a negative curvature along its mode. DFT relaxations from its two sides gave the structures before and after it. Those could stop at 0.05 eV/Å, so either may be a shelf and no true minimum.", "top_above_the_reactants_eV": {"rev-vdW-DF2": 0.03, "r²SCAN+rVV10": 0.05, "optB88-vdW": 0.05, "RPBE": -0.02, "range": "0.07 eV, of values near zero (0.02 eV without RPBE)"}, "reaction_energy_eV": {"rev-vdW-DF2": -0.19, "r²SCAN+rVV10": -0.12, "optB88-vdW": -0.16, "RPBE": -0.2, "range": "0.08 eV, 48% of their mean size (0.07 eV without RPBE)", "signs": "agree"}, "rates": {"about": "By transition-state theory, at kT/h over the highest in free energy of the top and the two sides, with no tunnelling, diffusion or count of equivalent paths. Where two fragments meet, a constant is per site, and is to be multiplied by both coverages. The adsorbate's atoms vibrate harmonically on a rigid slab, with imaginary modes and those under 50 cm⁻¹ raised to that, which understates the entropy of what is loosely bound.", "°C": [200, 300, 400], "forward": "In every method its free energy only falls, so it's at the theory's ceiling of kT/h, about 1e13 per s.", "backward": {"rev-vdW-DF2_zero_point_change_to_the_top_eV": -0.05, "rev-vdW-DF2_prefactor_over_the_top_at_300_°C_per_s": "1.7e+13", "log10_rate_constant_per_s": {"rev-vdW-DF2": [11.1, 11.5, 11.8], "r²SCAN+rVV10": [11.8, 12.1, 12.3], "optB88-vdW": [11.4, 11.8, 12.1], "RPBE": [10.9, 11.4, 11.7], "range": [0.9, 0.7, 0.6], "range_without_RPBE": [0.7, 0.6, 0.5]}}}, "in_rev-vdW-DF2": {"apart": {"AlH(acac)*": "Al to 3 Ni; H to 1 Ni", "Al(acac)*": "Al to 3 Ni", "H*": "H to 3 Ni"}, "along_the_path": {"before": {"eV_against_the_top_on_the_structures_mesh": -0.02, "parting_Al1–H16_Å": 1.84, "bonded": "Al to 3 Ni; H to 1 Ni"}, "top": {"eV_against_the_top_on_the_structures_mesh": 0.0, "parting_Al1–H16_Å": 2.09, "bonded": "Al to 3 Ni; H to 1 Ni"}, "after": {"eV_against_the_top_on_the_structures_mesh": -0.24, "parting_Al1–H16_Å": 3.1, "bonded": "Al to 3 Ni; H to 3 Ni"}}, "at_the_top": {"bonds_to_the_slab_Å": {"Al1–Ni(s)": [2.28, 2.44, 2.46], "H16–Ni(s)": [1.53]}, "own_bonds_Å": {"C2–C6": 1.49, "Al1–O7": 1.82, "C6–O7": 1.3, "C6–C8": 1.4, "C8–C10": 1.4, "C10–C11": 1.49, "Al1–O15": 1.82, "C10–O15": 1.3}, "bader_charge_e": 0.9, "bader_charges_e": {"Al1": 2.15, "C2": 0.01, "C6": 0.71, "O7": -1.3, "C8": -0.05, "C10": 0.71, "C11": 0.01, "O15": -1.3}, "work_function_eV": {"clean": 5.33, "with_it": 3.72}, "d_band_centre_of_the_bonded_atoms_when_clean_eV": -1.46, "moment_of_the_cell_μB": {"clean": 41.45, "with_it": 40.36}, "largest_move_of_a_slab_atom_Å": 0.09, "wavenumbers_cm-1": "426i 38 49 54 61 82 128 137 143 168 180 193 227 268 372 393 410 529 547 616 635 697 788 931 935 999 1007 1009 1015 1168 1284 1331 1346 1347 1405 1410 1423 1426 1501 1519 1666 2908 2908 2992 2992 3052 3053 3120", "structure_Å": "Al1 0.00 0.00 1.90; C2 2.55 -2.17 4.13; H3 3.03 -2.53 3.21; H4 3.22 -1.40 4.55; H5 2.43 -3.00 4.83; C6 1.25 -1.54 3.75; O7 1.35 -0.44 3.05; C8 0.02 -2.12 4.08; H9 0.02 -3.06 4.63; C10 -1.22 -1.53 3.78; C11 -2.51 -2.14 4.19; H12 -3.18 -1.37 4.60; H13 -2.38 -2.97 4.90; H14 -3.00 -2.53 3.27; O15 -1.32 -0.42 3.09; H16 0.26 2.02 1.44; Ni(s) 1.26 -0.86 -0.02; Ni(s) 0.01 1.36 0.08; Ni(s) -1.24 -0.85 -0.02"}}, "run_times": ["a search for a fragment's poses with the learned potential PET-MAD (80 atoms): 849 s on 16 vCPUs (Intel Xeon).", "a search for a step's saddles with the learned potential PET-MAD (80 atoms): 672 s on 16 vCPUs (Intel Xeon).", "rev-vdW-DF2 search for a saddle and its ends in our DFT code, with the learned potential PET-MAD choosing the steps, 2 runs (80 atoms): 722 to 931 s each on 16 vCPUs (AMD EPYC, Intel Xeon).", "rev-vdW-DF2 relaxation of a slab in our DFT code (64 atoms): 78 s on 16 vCPUs (AMD EPYC).", "rev-vdW-DF2 single point on a slab in our DFT code, with a search for lower electronic states, 3 runs (64 to 80 atoms): 123 to 457 s each on 16 vCPUs (AMD EPYC, Intel Xeon).", "r²SCAN+rVV10 single point on a slab in our DFT code, with a search for lower electronic states, 2 runs (64 to 80 atoms): 733 to 859 s each on 16 vCPUs (AMD EPYC).", "optB88-vdW single point on a slab in our DFT code, with a search for lower electronic states, 2 runs (64 to 80 atoms): 215 to 463 s each on 16 vCPUs (AMD EPYC, Intel Xeon).", "RPBE single point on a slab in our DFT code, with a search for lower electronic states, 2 runs (64 to 80 atoms): 148 to 187 s each on 16 vCPUs (AMD EPYC, Intel Xeon).", "searches for saddles and their ends with a learned potential, and not DFT (80 atoms): 26 s on one shared H100.", "rev-vdW-DF2 force constants of an adsorbate by finite differences in our DFT code, 3 runs (80 atoms): 1,112 to 2,190 s each on 16 vCPUs (Intel Xeon)."]}